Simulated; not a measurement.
{"formula": "B4C", "space_group": "Cm", "property": "a dopant's or impurity's charge states, levels and formation energy", "of": {"defect": "interstitial Cu"}, "series": ["Guests between the atoms in B4C (Cm)", "Cu between the atoms in different crystals"], "results": {"r²SCAN": {"method": {"name": "r²SCAN supercell at one k-point, searched from several starting structures in PBEsol, corrected for its size, and set against HSE06's band edges, with the energies of the states that are stable or nearly so from a larger supercell of 315 atoms", "program": "VASP 6.6.1 for the supercells and the alignment of the band edges, and our DFT code for the host's permittivities, gap in HSE06 and competing phases, with our own scripts for the search, the relaxations and the size correction", "known_error": "As it's run here, against 10 measured levels of interstitials (all in Si or Ge), this method was 0.08 eV off on average, or 7% of the gap (18% at worst), where guessing mid-gap is 27% off. Any that it didn't find in the gap (2) count as at its edge. That passed our mark. The tests of the method as it's run here weren't blind: the calculation, and our rules for which values count, were refined after results on those cases had been seen, though nothing was fitted to them. Formation energies were checked only for 8 interstitial 3d metals in Si, and were 0.43 eV (16%) from measured ones on average, and mostly too low.", "formation_energies": "They are VASP's, all lowered by 0.03 eV, which is our DFT code's difference from it on single points at a charge of +1, each with its own elements. That is because VASP's PAW files here are lighter."}, "values": {"host_band_gap_in_HSE06_eV": 3.8, "stable_charges": [1, -1], "further_charges_may_be_stable": true, "transition_levels": [{"charges": "+1/-1", "above_valence_band_eV": 3.05, "below_conduction_band_eV": 0.75}], "formation_energy_with_fermi_level_at_valence_band_top_eV": {"+3": 2.49, "+2": 2.39, "+1": 1.74, "0": 5.13, "-1": 7.83}, "formation_energy_with_fermi_level_in_mid_gap_eV": 3.64, "growth_for_these_energies": {"favours_the_defect": "most", "chemical_potentials_from_elements_at_0_K_eV": {"Cu": 0.0}, "in_equilibrium_with": ["elemental Cu"]}, "capture_of_a_carrier": {"charge_before": -1, "captures": "hole", "zero_phonon_line_eV": 2.7, "relaxation_energy_eV": 0.97, "mean_phonon_energy_meV": null, "huang_rhys_factor": null, "classical_barrier_to_nonradiative_capture_eV": null, "emission_peak_if_radiative_eV": 1.73, "emission_width_at_300_K_eV": null}}, "bader_charges": {"method": "Bader's partition of r²SCAN's density in our DFT code, on VASP's structures and spins, in units of e. They are usually much smaller than formal charges.", "by_the_cell's_charge": {"+1": {"guest": 0.49, "nearest_neighbours": [{"element": "B", "count": 8, "mean_charge": 0.29, "in_the_perfect_crystal": 0.42}, {"element": "C", "count": 2, "mean_charge": -2.58, "in_the_perfect_crystal": -2.64}]}, "−1": {"guest": 0.54, "nearest_neighbours": [{"element": "B", "count": 6, "mean_charge": 0.21, "in_the_perfect_crystal": 0.43}, {"element": "C", "count": 2, "mean_charge": -2.41, "in_the_perfect_crystal": -2.35}]}}}, "second_code": {"method": "Our DFT code repeated the stable states in r²SCAN as single points on VASP's structures and spins, with its own PAW files and its own energies of the elements. It then searched each for a lower electronic state, with the spin free and the atoms held. The structures, the band edges, any change in a larger supercell and any hydrogen-like estimate are taken from the first calculation, so those aren't checked.", "levels_above_valence_band": {"(+1/−1)": {"VASP_eV": 3.05, "dft_eV": 3.02, "difference_as_percent_of_the_gap": -0.7}}, "formation_energy_from_the_elements_in_mid_gap": {"VASP_eV": 3.67, "dft_eV": 3.64, "difference_as_percent": -0.9}, "search_by_charge": {"+1": "It found no state more than 0.05 eV lower.", "−1": "It found no state more than 0.05 eV lower."}}, "g0w0": {"method": "Our DFT code ran G₀W₀ from r²SCAN, without spin–orbit coupling, on the host's own cell, with a k-mesh of 4×4×4, and on the defect's closed shells, with the supercell's 120 sites and one k-point. A closed shell's quasiparticle gives the level with the atoms held, and our own code corrects that for the cell's size, taking its charge as a point. VASP's energy of the relaxation that follows is added where an electron leaves, and subtracted where one arrives. A level that takes several electrons at once is the mean of its steps. These levels weren't converged in the cell's size or checked against measurements, and a d or f level can depend strongly on the functional from which G₀W₀ starts.", "host's_gap_eV": 4.06, "levels": {"(+1/−1)": {"r²SCAN's_level_as_percent_of_HSE06's_gap": 80, "G₀W₀'s_level_above_its_valence_band_eV": 3.08, "as_percent_of_its_gap": 76, "steps": [{"from_charge": 1, "to_charge": 0, "G₀W₀'s_level_with_the_atoms_held_eV": 3.65, "r²SCAN's_relaxation_energy_eV": 0.2, "change_in_a_larger_supercell_eV": 0.05}, {"from_charge": -1, "to_charge": 0, "G₀W₀'s_level_with_the_atoms_held_eV": 1.72, "r²SCAN's_relaxation_energy_eV": 0.97, "change_in_a_larger_supercell_eV": -0.04}]}}}}, "HSE06": {"method": {"name": "HSE06 supercell at one k-point, with the atoms relaxed from where r²SCAN left them after a search in PBEsol, and corrected for its size, with r²SCAN's changes of energy in a larger supercell of 315 atoms", "program": "Our DFT code, after the semilocal runs in VASP 6.6.1, with our own scripts for the search, the relaxations and the size correction", "known_error": "As it's run here, against 9 measured levels of interstitials (all in Si or Ge), this method was 0.13 eV off on average, or 12% of the gap (28% at worst), where guessing mid-gap is 26% off. Any that it didn't find in the gap (2) count as at its edge. That missed our pass mark, since it lacked over a fifth of the levels. It gave no value for 1 more. The tests of the method as it's run here weren't blind: the calculation, and our rules for which values count, were refined after results on those cases had been seen, though nothing was fitted to them."}, "values": {"host_band_gap_eV": 3.81, "stable_charges": [1, -1], "further_charges_may_be_stable": true, "transition_levels": [{"charges": "+1/-1", "above_valence_band_eV": 2.98, "below_conduction_band_eV": 0.83}]}}, "DD-RSH-CAM": {"method": {"name": "DD-RSH-CAM supercell at one k-point, with the atoms relaxed from where r²SCAN left them after a search in PBEsol, and corrected for its size, with r²SCAN's changes of energy in a larger supercell of 315 atoms", "program": "Our DFT code, after the semilocal runs in VASP 6.6.1, with our own scripts for the search, the relaxations and the size correction", "known_error": "As it's run here, against 9 measured levels of interstitials (all in Si or Ge), this method was 0.23 eV off on average, or 20% of the gap (54% at worst), and mostly too high, where guessing mid-gap is 26% off. Any that it didn't find in the gap (2) count as at its edge. That missed our pass mark, since it lacked over a fifth of the levels. It gave no value for 1 more. The tests of the method as it's run here weren't blind: the calculation, and our rules for which values count, were refined after results on those cases had been seen, though nothing was fitted to them."}, "values": {"host_band_gap_eV": 4.02, "stable_charges": [1, -1], "further_charges_may_be_stable": true, "transition_levels": [{"charges": "+1/-1", "above_valence_band_eV": 3.06, "below_conduction_band_eV": 0.95}]}}}, "agreement": "The functionals r²SCAN, HSE06 and DD-RSH-CAM agree that this defect can turn positive (a donor level) or negative (an acceptor level), and that it is stable at a charge of +1 and −1. A level counts here however deep it is, and needn't dope the crystal. Further charges may be stable in each. The one level that can be compared is (+1/−1): r²SCAN, HSE06 and DD-RSH-CAM put it 80%, 78% and 76% of the way up their gaps, and differ by 4% of the gap. These results aren't independent: the hybrids start from r²SCAN's structures and spins, or from each other's, and try no other charge, and r²SCAN takes HSE06's band edges.", "formation_energy_from_the_elements_in_mid_gap": {"about": "The guest comes from its element at 0 K, and any atom that it replaces returns to its own, so no compound limits their chemical potentials. The Fermi level is in the middle of HSE06's gap, and each method has its own lowest charge there. The elements have r²SCAN's structures and magnetic orders in each method, but for weak moments and moves worth under 0.05 eV, and any change that r²SCAN found in a larger supercell is added in each. Unless it's noted otherwise, the r²SCAN and rev-vdW-DF2 values are VASP's, shifted by our DFT code's difference from it on single points in r²SCAN. The HSE06 value comes from the same code and supercells as its levels, with no dispersion forces. The rev-vdW-DF2 value comes from single points in VASP on r²SCAN's structures and spins, at each charge within 0.5 eV of the lowest in r²SCAN. HSE06's and rev-vdW-DF2's formation energies haven't been checked against measurements.", "r²SCAN": {"program": "VASP, shifted towards our DFT code", "charge": 1, "energy_eV": 3.64}, "HSE06": {"program": "our DFT code", "charge": 1, "energy_eV": 3.6, "by_charge_with_fermi_level_at_valence_band_top_eV": {"+1": 1.69, "−1": 7.65}}, "rev-vdW-DF2": {"program": "VASP, shifted towards our DFT code", "charge": 1, "energy_eV": 3.7}, "agreement": {"on_the_sign": "they agree", "spread_eV": 0.1, "spread_as_percent_of_the_mean_size": 3}}, "explaining_quantities": {"about": "These are for the first supercell, and the charges that came out stable, except those whose energy is only an estimate. Each functional relaxes from the last one's structure, and stops once it's predicted to gain under 8 meV more (16 in r²SCAN, after its first step), so distances may be a few hundredths of an Å off its own minimum, or still the last one's. One k-point can split bonds that should be equal, by as much as 6% for a soft centre in a narrow gap, and so a splitting of that size doesn't show a real distortion. A guest's move off its site may be false too. Orbitals are Kohn–Sham ones at the supercell's one k-point, which misses the band edges, and count from that functional's own valence-band top with no correction for the cell's charge, so they aren't transition levels. The nearest atoms needn't all be bonded.", "host_band_edges_on_r²SCAN's_structure_with_the_mean_potentials_aligned": {"r²SCAN": {"valence_band_top_eV": 0.0, "conduction_band_bottom_eV": 3.24}, "HSE06": {"valence_band_top_eV": -0.43, "conduction_band_bottom_eV": 3.37}}, "host_static_permittivity_in_r²SCAN_principal_values": [7.3, 8.0, 8.2], "r²SCAN": {"moments_and_shares": "within VASP's atomic spheres", "by_charge": {"+1": {"no_atom_moved_in_this_functional": true, "nearest_atoms_Å": {"B": [1.98, 1.98, 2.02, 2.02, 2.08, 2.09, 2.18, 2.18, 2.44], "C": [2.0, 2.31]}, "largest_move_of_a_host_atom_Å": 0.12, "the_cell's_moment_μB": 0, "highest_filled_orbital": {"eV": -0.11, "percent_on_the_guest": 27}, "lowest_empty_orbital": {"eV": 3.32, "percent_on_the_guest": 5}}, "-1": {"nearest_atoms_Å": {"B": [1.93, 2.05, 2.08, 2.11, 2.18, 2.21], "C": [1.97, 2.01]}, "largest_move_of_a_host_atom_Å": 0.81, "the_cell's_moment_μB": 0, "highest_filled_orbital": {"eV": 1.26, "percent_on_the_guest": 15}, "lowest_empty_orbital": {"eV": 3.05, "percent_on_the_guest": 8}}}}, "HSE06": {"moments_and_shares": "Hirshfeld's and Voronoi's, in our DFT code", "by_charge": {"+1": {"nearest_atoms_Å": {"B": [1.98, 1.98, 2.03, 2.03, 2.08, 2.09, 2.19, 2.19, 2.45], "C": [1.99, 2.32]}, "largest_move_of_a_host_atom_Å": 0.12, "the_cell's_moment_μB": 0, "highest_filled_orbital": {"eV": -0.26, "percent_on_the_guest": 16}, "lowest_empty_orbital": {"eV": 3.92, "percent_on_the_guest": 2}}, "-1": {"nearest_atoms_Å": {"B": [1.94, 2.06, 2.08, 2.11, 2.17, 2.21], "C": [1.97, 2.01]}, "largest_move_of_a_host_atom_Å": 0.81, "the_cell's_moment_μB": 0, "highest_filled_orbital": {"eV": 1.25, "percent_on_the_guest": 9}, "lowest_empty_orbital": {"eV": 3.67, "percent_on_the_guest": 4}}}}, "DD-RSH-CAM": {"moments_and_shares": "Hirshfeld's and Voronoi's, in our DFT code", "by_charge": {"+1": {"nearest_atoms_Å": {"B": [1.98, 1.98, 2.03, 2.03, 2.09, 2.09, 2.19, 2.19, 2.46], "C": [2.0, 2.32]}, "largest_move_of_a_host_atom_Å": 0.12, "the_cell's_moment_μB": 0, "highest_filled_orbital": {"eV": -0.37, "percent_on_the_guest": 11}, "lowest_empty_orbital": {"eV": 4.14, "percent_on_the_guest": 2}}, "-1": {"nearest_atoms_Å": {"B": [1.94, 2.07, 2.09, 2.11, 2.17, 2.2], "C": [1.98, 2.03]}, "largest_move_of_a_host_atom_Å": 0.81, "the_cell's_moment_μB": 0, "highest_filled_orbital": {"eV": 1.18, "percent_on_the_guest": 7}, "lowest_empty_orbital": {"eV": 3.88, "percent_on_the_guest": 3}}}}}, "structure": {"host": {"relaxed_in": "r²SCAN", "relaxed_by": "our DFT code", "cell": {"a": 8.752, "b": 5.594, "c": 5.045, "beta": 118.81}, "sites": [["B", "2a", 0, 0, 0], ["B", "2a", 0.1853, 0, 0.6569], ["B", "2a", 0.3835, 0, 0.6313], ["B", "2a", 0.694, 0, 0.8085], ["B", "4b", 0.0249, 0.1624, 0.324], ["B", "4b", 0.1327, 0.2567, 0.1186], ["B", "4b", 0.251, 0.2543, 0.5142], ["B", "4b", 0.3567, 0.1609, 0.3041], ["C", "2a", 0.1965, 0, 0.9944], ["C", "2a", 0.5729, 0, 0.9234], ["C", "2a", 0.8176, 0, 0.701]], "starting_structure": "a calculated one from the Alexandria database"}, "defect_in_r²SCAN": {"supercell_vectors_Å": [[-4.862, 0.0, 8.841], [-8.752, -5.594, 0.0], [8.752, -5.594, 0.0]], "the_16_nearest_atoms_from_the_guest_by_charge_Å": {"+1": [["B", 1.73, -0.97, -0.09], ["B", 1.72, 0.98, -0.09], ["C", -1.13, 0.0, 1.65], ["B", 0.24, -2.0, -0.18], ["B", 0.23, 2.0, -0.18], ["B", -1.29, -1.43, 0.8], ["B", -1.29, 1.44, 0.8], ["B", -1.33, -1.4, -1.01], ["B", -1.33, 1.4, -1.01], ["C", -1.35, 0.0, -1.88], ["B", -0.01, 0.0, -2.44], ["B", 2.27, 0.0, 1.4], ["B", 2.26, 0.0, -1.53], ["B", -0.23, 0.0, 2.94], ["B", -0.37, -2.82, 1.29], ["B", -0.37, 2.83, 1.29]], "-1": [["B", -1.08, -0.76, 1.4], ["C", 1.87, 0.4, -0.46], ["C", -1.61, 1.1, -0.49], ["B", -1.01, 1.29, 1.23], ["B", -0.92, 0.48, -1.8], ["B", 0.92, 0.41, -1.85], ["B", 0.44, -1.59, 1.41], ["B", 1.91, -1.02, 0.43], ["B", 0.0, -1.04, -2.28], ["B", 1.89, 1.77, 0.41], ["B", 1.0, -2.46, -0.1], ["B", 0.42, 2.28, 1.36], ["B", -1.27, -2.25, -0.77], ["C", 0.06, -2.4, -1.39], ["B", -2.5, -1.17, 0.49], ["B", 0.08, 1.85, -2.38]]}}}, "notes": {"on all the methods": ["Charges from +3 to −1 were calculated, in a supercell of 120 atoms whose images lie 10.1 Å apart. There, at one mean-value k-point, away from Γ, VASP relaxed 88 defect structures with PBEsol, and then, with r²SCAN, the best at each charge that the defect held. A relaxation stops, often at its first step in the second functional, once it is predicted to gain under 4 meV more in the first or 8 meV in the second (16 after its first step), and that gain is counted. One that runs out of steps may have up to 50 meV left. The size correction (after Kumagai and Oba) uses a static permittivity of 7.3 to 8.2 by axis. Of the structures in PBEsol, 36 began from random places, at charges of +1, 0 and −1, and six of these came to no usable end. Where PBEsol left other forms near the best there, the lowest few were relaxed in r²SCAN too. Last, eight in PBEsol began from the best structure of a nearby charge. That stage, with its finds carried to nearby charges, lowered the first supercell's own state by 0.79 eV at −1.", "Only its likeliest places and some random ones were calculated, so a lower one may have been missed.", "A guest that takes a host atom's site, and leaves that atom between the others, can count as this defect too, but the search often misses such forms. The values aren't compared with those of the two as separate defects, which may cost less.", "Only the nearest neighbours are listed, so longer bonds may be left out.", "Every value leaves out spin–orbit coupling, which in r²SCAN hardly changes the host's gap.", "The host was relaxed with its symmetry kept. On a coarser k-mesh that both codes took, VASP's gap with the supercell's PAW files differs from our DFT code's in HSE06 by −0.003 eV (−0.1%), and in DD-RSH-CAM by −0.001 eV (+0.0%).", "DD-RSH-CAM's share of exact exchange comes from the electronic permittivity in r²SCAN, and wasn't made self-consistent. Fitted to the screening in the random-phase approximation on r²SCAN's bands, its inverse range is 1.51 Å⁻¹.", "The search can still miss a lower structure. In 91 settled defects of a random sample, twelve further random starting structures at each charge that they held lowered the least energy at some Fermi level by over 0.1 eV in 11, in r²SCAN's first supercell. The median of those falls was 0.4 eV (17% of the gap), and the largest 1.9 eV. Counting unstable charges too, 27 of 424 states fell by over 0.1 eV. This record's values include no such further random structures.", "To scale any error here, 0.1 eV is 2.6% of this crystal's gap in HSE06. The tests and other runs of ours that the methods' notes cite mostly used earlier builds of the programs."], "on r²SCAN": ["Aligned by the mean electrostatic potential, HSE06's valence-band top lies 0.43 eV below r²SCAN's, and its conduction-band bottom 0.13 eV above r²SCAN's, whose gap is 3.24 eV with the supercell's settings. Unless it is said below, a deep level stays put while those edges move, so its depth changes by that edge's shift.", "With r²SCAN, VASP also relaxed the states that are stable or nearly so in a larger supercell, of 315 atoms whose images lie 13.3 Å apart, and corrected them likewise. That changed their energies by −0.06 eV at +1, −0.01 eV at 0 and −0.05 eV at −1. The results include those changes, while the structures and the relaxation that follows a capture are the first cell's. Any other charge takes the change of the nearest one that was repeated. Counting from the valence-band top, the first cell alone gave (+1/−1) at 3.04 eV.", "The level (+1/−1) takes more than one electron at once (negative U), and there the charge 0 lies 0.35 eV higher.", "At a charge of +1, it has 8 B at 1.98 to 2.18 Å and 2 C at 2.00 to 2.31 Å. At a charge of −1, it has 6 B at 1.93 to 2.21 Å and 2 C at 1.97 to 2.01 Å, and one C atom has moved 0.8 Å off its site.", "At a charge of +3 it or the atoms near it can rearrange, but the best such structure that was found misses being stable by 0.75 eV where it comes nearest: it has 2 C at 1.88 to 1.99 Å and 7 B at 2.02 to 2.17 Å, and one B atom has moved 1.1 Å away from it.", "At a charge of −1 the defect can capture a hole from the valence-band top, which frees 2.70 eV. The atoms then rearrange, by 24.1 amu^½ Å in mass-weighted distance, and give 0.97 eV to phonons, so the emission peaks at 1.73 eV. Of that relaxation, 0.04 eV is the correction for the cell's size, mostly for the ions' polarisation beyond it. The motion and its forces are only those within the cell. An atom moves by 1.5 Å or more, even to the nearest copy of the final structure. Any error in HSE06's gap passes into these energies. So this capture's relaxation probably includes a step from one well to another, which one pair of parabolas doesn't describe, and no phonon energy, Huang–Rhys factor, barrier or width is given. This capture is at the level (0/−1), 2.70 eV above the valence-band top and 1.10 eV below the conduction-band bottom. That isn't among the levels above, since the state at a charge of 0 misses being stable by 0.35 eV where it comes nearest. In that state, with one unpaired electron and 42% of the atoms' spin on one B and one Cu, it has 9 B at 1.96 to 2.21 Å and 1 C at 2.01 Å. This isn't the light of a transition within Cu's own d or f shells, which wasn't calculated. In our tests of an earlier version of this method in GaN, emission peaks were 0.15 to 0.9 eV too low, or 4 to 26% of its gap.", "Where Cu has a partly filled d or f shell, its levels are less sure, since r²SCAN misplaces such a shell. The search stops at a charge of −1, though the defect may have room for more electrons. So a level may be missing, and the formation energy too high where the Fermi level is high.", "The size correction reaches 2.4 eV in the first supercell, so the energy at a charge of +3 is less sure. HSE06 often makes so wide a gap too narrow, by a few tenths of an eV or, in the widest, by over 2 eV, so levels may lie further from one edge or both than is given, and one just inside the true gap may be missed. The edges' error also passes into the formation energies of charged states, and of those with a shallow or localised carrier.", "The chemical potentials rest on energies at 0 K in r²SCAN, by our DFT code, of the elements, the host and any competing phases, each relaxed within its symmetry and searched for lower magnetic states in small cells. Those phases were picked from lists of known and predicted crystals by earlier calculations and learned potentials' estimates, so one may have been missed. Unmeasured cells that seem to be only the host with a little of the guest weren't counted."], "on HSE06": ["Our DFT code then relaxed the perfect cell and five of the defect's structures in HSE06, on the same lattice. The perfect cell's atoms hardly moved. The valence-band top and the gap of 3.81 eV are HSE06's by our DFT code for the crystal's own cell, whose atoms were relaxed likewise, but on a k-mesh and with its symmetry kept. That widened the gap by 0.01 eV.", "At each structure's end our DFT code searched for a lower electronic state, with the net spin free. The atoms were held in that search, so it can miss a state that is lower only once they have moved. For the states that count it found none more than 0.03 eV lower.", "With r²SCAN, VASP also relaxed the states that are stable or nearly so in a larger supercell, of 315 atoms whose images lie 13.3 Å apart, and corrected them likewise. That changed their energies by −0.06 eV at +1, −0.01 eV at 0 and −0.05 eV at −1. HSE06 wasn't run in that cell, and its energies at those charges are given the same changes. Any other charge takes the change of the nearest one that was repeated.", "As the Fermi level rises through the gap, the defect's charge goes from +1 to −1. (+1/−1) lies 2.98 eV above the valence-band top and 0.83 eV below the conduction-band bottom. It takes more than one electron at once (negative U), and there the charge 0 lies 0.48 eV higher.", "Counting from the valence-band top, the study from r²SCAN's energies, in HSE06's gap of 3.80 eV on r²SCAN's structure, has (+1/−1) at 3.05 eV.", "At a charge of +1, it has 8 B at 1.98 to 2.19 Å and 2 C at 1.99 to 2.32 Å. At a charge of −1, it has 6 B at 1.94 to 2.21 Å and 2 C at 1.97 to 2.01 Å, and one C atom has moved 0.8 Å off its site.", "The defect's own relaxation in HSE06 gained 0.02 eV at +3, 0.01 eV at +2, 0.01 eV at +1, 0.01 eV at 0 and 0.01 eV at −1.", "The following capture's numbers are only for information, and aren't settled, since one of its two states isn't counted as stable. At a charge of −1 the defect can capture a hole from the valence-band top, which frees 2.50 eV. The atoms then rearrange, by 24.1 amu^½ Å in mass-weighted distance, and give 0.95 eV to phonons, so the emission peaks at 1.55 eV. Of that relaxation, 0.04 eV is the correction for the cell's size, mostly for the ions' polarisation beyond it. The motion and its forces are only those within the cell. An atom moves by 1.5 Å or more, even to the nearest copy of the final structure. Any error in HSE06's gap passes into these energies. So this capture's relaxation probably includes a step from one well to another, which one pair of parabolas doesn't describe, and no phonon energy, Huang–Rhys factor, barrier or width is given. This capture is at the level (0/−1), 2.50 eV above the valence-band top and 1.31 eV below the conduction-band bottom. That isn't among the levels above, since the state at a charge of 0 misses being stable by 0.48 eV where it comes nearest. In that state, with one unpaired electron, it has 9 B at 1.96 to 2.22 Å and 1 C at 2.01 Å.", "Where Cu has a partly filled d or f shell, its levels are less sure, since its starting structures and spins come from semilocal functionals, and a hybrid too can misplace such a shell. The search stops at a charge of −1, though the defect may have room for more electrons. So a level may be missing where the Fermi level is high.", "HSE06 often makes so wide a gap too narrow, by a few tenths of an eV or, in the widest, by over 2 eV, so levels may lie further from one edge or both than is given, and one just inside the true gap may be missed."], "on DD-RSH-CAM": ["Our DFT code then relaxed the perfect cell and five of the defect's structures in DD-RSH-CAM, on the same lattice. The perfect cell's atoms hardly moved. The valence-band top and the gap of 4.02 eV are DD-RSH-CAM's by our DFT code for the crystal's own cell, whose atoms were relaxed likewise, but on a k-mesh and with its symmetry kept. That narrowed the gap by 0.01 eV. DD-RSH-CAM's share of exact exchange falls from 100% at short range to 15% at long range, which is the inverse of the crystal's electronic permittivity, and is half way between at 0.3 Å.", "At each structure's end our DFT code searched for a lower electronic state, with the net spin free. The atoms were held in that search, so it can miss a state that is lower only once they have moved. For the states that count it found none more than 0.03 eV lower.", "With r²SCAN, VASP also relaxed the states that are stable or nearly so in a larger supercell, of 315 atoms whose images lie 13.3 Å apart, and corrected them likewise. That changed their energies by −0.06 eV at +1, −0.01 eV at 0 and −0.05 eV at −1. DD-RSH-CAM wasn't run in that cell, and its energies at those charges are given the same changes. Any other charge takes the change of the nearest one that was repeated.", "As the Fermi level rises through the gap, the defect's charge goes from +1 to −1. (+1/−1) lies 3.06 eV above the valence-band top and 0.95 eV below the conduction-band bottom. It takes more than one electron at once (negative U), and there the charge 0 lies 0.52 eV higher.", "Counting from the valence-band top, the study from r²SCAN's energies, in HSE06's gap of 3.8 eV, has (+1/−1) at 3.05 eV. That puts (+1/−1) 0.75 eV below HSE06's conduction-band bottom.", "At a charge of +1, it has 8 B at 1.98 to 2.19 Å and 2 C at 2.00 to 2.32 Å. At a charge of −1, it has 6 B at 1.94 to 2.20 Å and 2 C at 1.98 to 2.03 Å, and one C atom has moved 0.8 Å off its site.", "The defect's own relaxation in DD-RSH-CAM gained 0.02 eV at +3, 0.03 eV at +2, 0.01 eV at +1, 0.01 eV at 0 and 0.02 eV at −1.", "Where Cu has a partly filled d or f shell, its levels are less sure, since its starting structures and spins come from semilocal functionals, and a hybrid too can misplace such a shell. The search stops at a charge of −1, though the defect may have room for more electrons. So a level may be missing where the Fermi level is high."]}, "run_times": ["HSE06 single point, with a search for lower states, in our DFT code (120 atoms): 161 s on 8 vCPUs (AMD EPYC).", "HSE06 relaxation, with a search for lower states, in our DFT code, 2 runs (120 to 121 atoms): 82 to 629 s each on 8 vCPUs (AMD EPYC, Intel Xeon).", "HSE06 band edges of the host in our DFT code (15 atoms): 17 s on 16 vCPUs (AMD EPYC).", "HSE06 relaxation of the host's own cell in our DFT code (15 atoms): 28 s on 8 vCPUs (AMD EPYC).", "HSE06 band edges of the host in our DFT code (15 atoms): 174 s on 8 vCPUs (Intel Xeon).", "HSE06 relaxation, with a search for lower states, in our DFT code, 5 runs (121 atoms): 13 to 17 s each on one H200.", "DD-RSH-CAM single point, with a search for lower states, in our DFT code (120 atoms): 174 s on 8 vCPUs (AMD EPYC).", "DD-RSH-CAM relaxation, with a search for lower states, in our DFT code (120 atoms): 95 s on 8 vCPUs (AMD EPYC).", "DD-RSH-CAM band edges of the host in our DFT code (15 atoms): 22 s on 16 vCPUs (AMD EPYC).", "DD-RSH-CAM relaxation of the host's own cell in our DFT code (15 atoms): 44 s on 8 vCPUs (AMD EPYC).", "DD-RSH-CAM band edges of the host in our DFT code (15 atoms): 63 s on 8 vCPUs (AMD EPYC).", "DD-RSH-CAM relaxation, with a search for lower states, in our DFT code, 5 runs (121 atoms): 22 to 38 s each on one H200.", "HSE06 single point, with a search for lower states, in our DFT code (121 atoms): 12 s on one H200.", "HSE06 single point of a reference in our DFT code (1 atoms): 20 s on 8 vCPUs (AMD EPYC).", "r²SCAN single point, with a search for lower states, in our DFT code, 3 runs (120 to 121 atoms): 46 to 54 s each on 8 vCPUs (AMD EPYC, Intel Xeon).", "r²SCAN single point of a reference in our DFT code (1 atoms): 4 s on 8 vCPUs (AMD EPYC).", "G₀W₀ of the host in our DFT code (15 atoms): 16 s on 16 vCPUs (AMD EPYC).", "G₀W₀ of a doped supercell in our DFT code, 2 runs (121 atoms): 36 to 73 s each on 16 vCPUs (AMD EPYC)."]}